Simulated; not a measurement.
{"formula": "SrZnNi(PO4)2", "space_group": "P-1", "property": "surface energy and band edges", "of": {"face": "(0 1 0)", "termination": "Zn, with O at 0.15 Å, O at 0.88 Å, O at 1.04 Å, P at 1.18 Å and O at 2.25 Å beneath it as cut"}, "method": {"name": "r²SCAN+U (U = 2.4 eV on Ni) on a slab, with HSE06 for the band edges that are marked so", "program": "dft", "known_error": "Magnets with a gap are untested, and on ten faces of other crystals ionisation energies were on average 0.8 eV too low in r²SCAN and 0.4 eV off in HSE06, and up to 1.7 and 1.1 too low. No slab in those tests had a U."}, "notes": ["The slab was started in the crystal's magnetic order, and no other was tried at the face.", "The band edges are the crystal's own, and leave out the face's states in the gap.", "The moments are sizes, for each element's outermost atoms, however deep those lie. Each is within a sphere whose radius is about 0.4 of its atom's shortest bond, so a change in that bond at the face changes the value by that alone.", "The cut isn't flat, but goes round some atoms.", "The cut breaks 8.1 Zn–O (1.97 to 2.04 Å), 4.1 Ni–O (2.00 Å) and 4.1 Sr–O (2.62 Å) bonds per nm², for the two new faces together.", "With a U, the d or f electrons at a face may have several states, and no other was sought.", "The slab is bare and stoichiometric. A learned potential (PET-OMat) chose its cut and starting positions, from which r²SCAN+U relaxed it, with its middle held. A reconstruction may have been missed.", "The remaining notes are on the crystal's structure and ground state.", "In our tests on oxides of divalent Mn or Ni, the gap in r²SCAN with a U was mostly too narrow, by up to 1.8 eV.", "r²SCAN+U can choose the wrong magnetic order, or give one to a crystal that really has none."], "values": {"surface_energy_J_per_m2": 0.83, "ionisation_energy_eV": 7.21, "electron_affinity_eV": 3.04, "ionisation_energy_hse06_eV": 7.97, "electron_affinity_hse06_eV": 2.48, "gap_at_face_eV": 3.48, "empty_surface_states_below_conduction_bottom_eV": 0.7, "tensile_surface_stress_averaged_over_directions_N_per_m": 0.8, "outer_atoms_move_out_from_slab_middle_A": {"Zn": -0.74}, "moment_within_spheres_of_topmost_atoms_μB": {"Ni": 1.66}, "their_moment_within_spheres_in_the_crystal_μB": {"Ni": 1.71}}, "structure": {"cell": {"a": 5.419, "b": 6.842, "c": 9.264, "alpha": 110.65, "beta": 101.73, "gamma": 97.95}, "sites": [["Sr", "2i", 0.2551, 0.2016, 0.4491], ["Zn", "2i", 0.4866, 0.3859, 0.144], ["Ni", "2i", 0.1381, 0.8534, 0.0607], ["P", "2i", 0.1003, 0.5758, 0.2636], ["P", "2i", 0.343, 0.0223, 0.8017], ["O", "2i", 0.122, 0.4096, 0.1017], ["O", "2i", 0.1211, 0.9523, 0.8686], ["O", "2i", 0.1591, 0.8005, 0.263], ["O", "2i", 0.1721, 0.4734, 0.7126], ["O", "2i", 0.2394, 0.9993, 0.6312], ["O", "2i", 0.3043, 0.5525, 0.3937], ["O", "2i", 0.451, 0.1171, 0.1936], ["O", "2i", 0.5015, 0.2526, 0.92]], "relaxed_in": "r²SCAN+U (U = 2.4 eV on Ni)", "starting_structure": "a calculated one from the Open Quantum Materials Database", "slab": {"atoms": 156, "thickness_A": 18.7, "surface_cell": {"a": 9.26, "b": 10.84, "gamma": 101.7}}}, "ground_state": {"method": "r²SCAN+U", "program": "dft", "energy_above_hull_meV_per_atom": 3, "magnetic_order": "antiferromagnetic"}, "run_times": {"this_property": ["The learned potential PET-OMat, first guess at the structure, which DFT may not use (52 atoms): 16 s on 4 vCPUs (AMD EPYC).", "The learned potential PET-OMat, screening and relaxations of candidate slabs, 6 runs: from 8 s (at most 96 atoms) to 17 min (at most 200 atoms, 11 faces) on 16 vCPUs, summing to 27 min.", "r²SCAN+U relaxation in a fixed cell, 6 runs (spin-polarised, cell with vacuum): from 2.0 min (104 atoms, 4 k-points, 6 steps) to 6.2 min (156 atoms, 4 k-points, 8 steps) on 16 vCPUs (AMD EPYC), summing to 21 min.", "r²SCAN+U single point, 12 runs (spin-polarised): from 23 s (52 atoms, 18 k-points) to 3.4 min (156 atoms, 6 k-points, cell with vacuum) on 16 vCPUs (AMD EPYC), summing to 19 min.", "r²SCAN+U single point with band energies, 5 runs (spin-polarised): from 23 s (52 atoms, 12 k-points, bands at 1 k-point) to 15 min (156 atoms, 6 k-points, bands at 17 k-points, cell with vacuum) on 16 vCPUs, summing to 28 min.", "HSE06 single point with band energies (52 atoms, 12 k-points, bands at 4 k-points, spin-polarised): 89 s on 32 vCPUs (AMD EPYC).", "HSE06 single point, unfinished (104 atoms, 4 k-points, spin-polarised, cell with vacuum): 9.4 h on 32 vCPUs (AMD EPYC).", "HSE06 single point, 2 runs (104 atoms, 4 k-points, spin-polarised, cell with vacuum): 91 min to 6.7 h each on 32 vCPUs.", "Together these used 588 vCPU-hours.", "These runs were for 3 cuts of its faces together."]}}